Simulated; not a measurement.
{"formula": "CsVP2S7", "space_group": "C2", "property": "lattice thermal conductivity", "of": {"temperature_K": 300}, "method": {"name": "the phonons' Boltzmann equation with three-phonon, four-phonon and isotope scattering but none by spins, and wave-like tunnelling between branches, on forces from r²SCAN", "program": "The DFT code, phono3py 4.13 and FourPhonon 1.3, with our own scripts for the force constants", "known_error": "In our test of r²SCAN near 300 K on 44 crystals that are bonded in three dimensions, it lay typically 13% above single crystals' measured values and 50% above polycrystals', and one in ten was off by a factor of 2. None of those was a metal or a magnet, or held hydrogen."}, "notes": ["The conductivity is a mean over directions, for the perfect lattice as it is at 0 K, whether or not that survives to this temperature.", "The force constants were fitted to the forces in 70 randomly displaced supercells, with Born charges found by perturbation theory with PBEsol+U, on the crystal as relaxed in that, with a U of 2.4 eV on V.", "The forces are those of the antiferromagnetic state that was calculated, at 0 K. Heat that the spins carry is left out, and so is their scattering of phonons. That scattering would lower the lattice's part, above all where the spins are disordered. In our test at 300 K, MnF₂, MnO and MnTe, and NiO and Fe₂O₃ with a U, came out at 0.7 to 1.4 times their measured conductivities, but Cr₂O₃ at 3.4 times.", "The strongest bonds set the cubic forces' share, which says little of a loosely held atom.", "The carriers' medians are weighted by the heat that each mode carries, and that of the free path needn't be the product of the other two. These medians follow whichever modes still carry the heat, so more scattering can raise them.", "The carriers' speed along a direction is only its part that way, and the figures that name no direction are of the mean.", "Branches are counted from the lowest at each wavevector.", "The phonons' mesh has 882 wavevectors, and a listed mode's share of the heat is that of all its equivalent wavevectors together. The modes nearest Γ also stand for the longer waves that the mesh misses, so their shares, and those of the lowest frequencies, depend on the mesh. The four-phonon rates are sampled at random, so the lifetime and share of a mode that is scattered mostly that way can be far off.", "Tunnelling between branches is in the conductivity, and is left out of the shares of the heat and of the medians.", "An element's sites are numbered in the order in which the structure lists them.", "The heat capacity and the diffusivity too are the vibrations' alone.", "Wavevectors q are in the reciprocal axes of the conventional cell.", "The remaining notes are on the crystal's structure and ground state.", "r²SCAN can choose the wrong magnetic order, or give one to a crystal that really has none."], "caution": "The crystal's structure or ground state is in some doubt; see the notes after the results.", "values": {"conductivity_W_per_m_K": 0.65, "conductivity_by_axis_W_per_m_K": {"a": 1.1, "b": 0.66, "c": 0.23}, "principal_conductivities_W_per_m_K": [0.21, 0.66, 1.1], "isotopically_pure_conductivity_W_per_m_K": 0.65, "conductivity_in_100_nm_grains_W_per_m_K": 0.61, "conductivity_by_axis_within_one_100_nm_grain_W_per_m_K": {"a": 1.0, "b": 0.61, "c": 0.21}, "frequency_below_which_heat_is_carried_in_100_nm_grains_cm-1": {"50%": 54, "90%": 255}, "percent_of_heat_by_the_lowest_three_branches_in_100_nm_grains": 40, "lattice_thermal_diffusivity_mm2_per_s": 0.48, "isochoric_heat_capacity_MJ_per_m3_K": 1.36, "heat_carriers": {"median_free_path_nm": 2.7, "median_speed_km_per_s": 1.4, "median_lifetime_ps": 1.8, "percent_of_heat_capacity_that_carries_half_the_heat": 5.1}, "heat_carriers_along_the_best_direction": {"median_speed_km_per_s": 1.2, "median_lifetime_ps": 1.5, "percent_of_heat_capacity_that_carries_half_the_heat": 4.2}, "heat_carriers_along_the_worst_direction": {"median_speed_km_per_s": 0.99, "median_lifetime_ps": 3.3, "percent_of_heat_capacity_that_carries_half_the_heat": 0.48}, "frequency_below_which_heat_is_carried_cm-1": {"50%": 50, "90%": 253}, "percent_of_heat_by_frequency_cm-1": {"0 to 50": 50, "50 to 100": 16, "100 to 150": 10, "150 to 200": 6, "200 to 250": 7, "250 to 300": 7, "over 300": 3}, "percent_of_heat_by_branch": {"1": 10, "2": 19, "3": 15, "4": 7, "5": 8, "6": 7, "7 to 33": 35}, "modes_that_carry_the_most_heat": [{"branch": 2, "at": "q = (1/7, 0, 0)", "equivalent_wavevectors": 2, "frequency_cm-1": 14, "speed_km_per_s": 2.4, "lifetime_ps": 25, "percent_of_heat": 1.9}, {"branch": 3, "at": "q = (0, 1/7, 0)", "equivalent_wavevectors": 2, "frequency_cm-1": 18, "speed_km_per_s": 3.1, "lifetime_ps": 15, "percent_of_heat": 1.6}, {"branch": 2, "at": "q = (0, 1/7, 0)", "equivalent_wavevectors": 2, "frequency_cm-1": 13, "speed_km_per_s": 2.3, "lifetime_ps": 26, "percent_of_heat": 1.6}, {"branch": 1, "at": "q = (0, 0, 1/9)", "equivalent_wavevectors": 2, "frequency_cm-1": 1, "speed_km_per_s": 2.6, "lifetime_ps": 17, "percent_of_heat": 1.6}, {"branch": 2, "at": "q = (0, 1/7, 1/9)", "equivalent_wavevectors": 4, "frequency_cm-1": 16, "speed_km_per_s": 2.2, "lifetime_ps": 14, "percent_of_heat": 1.4}, {"branch": 1, "at": "q = (0, 1/7, 0)", "equivalent_wavevectors": 2, "frequency_cm-1": 6, "speed_km_per_s": 1.5, "lifetime_ps": 46, "percent_of_heat": 1.2}, {"branch": 3, "at": "q = (0, 1/7, 1/9)", "equivalent_wavevectors": 4, "frequency_cm-1": 19, "speed_km_per_s": 2.7, "lifetime_ps": 7.2, "percent_of_heat": 1.1}, {"branch": 2, "at": "q = (1/7, 1/7, −1/9)", "equivalent_wavevectors": 4, "frequency_cm-1": 19, "speed_km_per_s": 1.9, "lifetime_ps": 12, "percent_of_heat": 0.9}], "heat_capacity_weighted_anharmonic_linewidth_percent_of_frequency": 3.7, "cubic_forces_at_classical_thermal_displacements_percent_of_harmonic": 17, "four_phonon_percent_of_heat_carrying_phonons_scattering": 21, "tunnelling_percent_of_conductivity": 26}, "structure": {"cell": {"a": 8.649, "b": 9.667, "c": 6.937, "beta": 97.58}, "sites": [["Cs", "2a", 0, 0, 0], ["V", "2b", 0, 0.6051, 0.5], ["P", "4c", 0.1977, 0.2492, 0.5785], ["S", "2b", 0, 0.1166, 0.5], ["S", "4c", 0.132, 0.4215, 0.7095], ["S", "4c", 0.1614, 0.6317, 0.2326], ["S", "4c", 0.1895, 0.7666, 0.6596]], "relaxed_in": "r²SCAN", "starting_structure": "a measured one from the Crystallography Open Database"}, "ground_state": {"method": "r²SCAN", "program": "dft", "energy_above_hull_meV_per_atom": 0, "magnetic_order": "antiferromagnetic"}, "notes_on_the_results": {"notes": ["The direction of the lowest principal value lies along the normal to a and b.", "The conductivity would be 26% higher without four-phonon scattering, and 2% lower in the relaxation-time approximation.", "Our own correction for the longest sound waves, which phono3py's mesh samples poorly, gives 5% of the conductivity.", "The grains' walls are taken to scatter every phonon. The conductivity in grains includes 0.17 W/(m K) of tunnelling, which was calculated again with the walls' scattering added to the modes' widths. The values by axis within one grain include tunnelling.", "Tunnelling isn't calculated again for the mean values without four-phonon scattering and with one isotope of each element, but is held at 0.17 W/(m K).", "By the fitted force constants, the lowest optical mode at Γ is 31 cm⁻¹, with 52% of its kinetic energy on S (24% on S4 and 16% on S2) and 40% on Cs; and the lowest mode of the waves that double the cell, at q = (0, 0, 1/2), is 14 cm⁻¹, moving the atoms mostly along b, with 62% of its kinetic energy on S (19% on S2 and 18% on S3), 18% on P and 15% on V. Under 40 cm⁻¹ the fit can be off by tens of cm⁻¹, and can hide a weak instability. A mode can be low because its atoms are heavy, so these shares needn't show which atom is held most loosely.", "A separate calculation of its harmonic spectrum, by frozen waves, found no imaginary mode at its own wavevectors.", "The remaining notes are on the crystal's structure and ground state.", "Its volume ends 5% larger than in the measured structure from which it began, which is beyond the usual error.", "Without a U, the gap in r²SCAN of a compound with moments on an open d shell can be several times too narrow."]}, "run_times": {"this_property": ["Drawing of randomly displaced supercells: 2 s on 4 vCPUs (AMD EPYC).", "r²SCAN single point, 74 runs (spin-polarised): from 27 s (66 atoms, 4 k-points) to 2.7 min (110 atoms, 2×2×2 k-mesh) on 16 vCPUs, summing to 77 min.", "PBEsol+U single point, 4 runs (22 atoms, spin-polarised): from 13 s (12 k-points, light settings) to 25 s (20 k-points) on 4 vCPUs (AMD EPYC), summing to 73 s.", "PBEsol+U single point (22 atoms, 72 k-points, spin-polarised): 20 s on 16 vCPUs (AMD EPYC).", "PBEsol+U search for the lowest filling of the orbitals, 2 runs (22 atoms, 6 k-points, spin-polarised, light settings): 10 to 47 s each on 4 vCPUs (AMD EPYC).", "PBEsol+U relaxation (22 atoms, 20 k-points, spin-polarised, 8 steps): 28 s on 16 vCPUs (AMD EPYC).", "PBEsol+U single point with band energies, 2 runs (22 atoms, 72 k-points, spin-polarised): 24 s (bands at 26 k-points) and 51 s (bands at 68 k-points) on 16 vCPUs (AMD EPYC).", "PBEsol+U DFPT permittivity and Born charges with their ground state (22 atoms, 40 k-points, further k-points of its own for the field's response, spin-polarised): 1.8 min on 16 vCPUs (AMD EPYC).", "phono3py and FourPhonon, phonon Boltzmann transport with three-phonon scattering and randomly sampled four-phonon processes, after a fit of force constants to given forces (11 atoms, 882 three-phonon q-points): 7.7 min on 16 vCPUs (AMD EPYC).", "Together these used 24 vCPU-hours."]}}